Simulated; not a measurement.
{"formula": "Ti4Rh3Ir", "space_group": "P4/mmm", "property": "electric field gradients and quadrupole couplings", "method": {"name": "r²SCAN", "program": "our DFT code", "known_error": "In our tests on 74 crystals, 83 quadrupole couplings of various elements lay typically 10% from the measured ones, and within 25% four times in five, though small ones can be far off."}, "notes": ["The gradients are for atoms at rest. Vzz is the tensor's principal value of largest size. A coupling is the size of eQVzz/h, for the isotope's tabulated quadrupole moment Q (Stone, IAEA, INDC(NDS)-0833, 2021). A site's number counts its element's sites in the structure's order. The gradients are calculated with harder PAW data than usual, which can change the gradients at elements other than Ir by about a tenth.", "Spin–orbit coupling is left out, which can move the gradients at and beside Ir. In our tests it moved some heavy elements' by next to nothing, and Bi's in Bi₂Se₃ by over half.", "The gradient at Ir is less sure than the known error says. In our repeats of gradients over 0.3 × 10²¹ V/m² that passed our other checks, our DFT code's and VASP's sizes differed by over a quarter at 17 of 48 sites of Ni and 12 of 44 of Ir, against 4% of all others."], "values": {"sites": {"Ti1": {"Vzz_1e21_V_per_m2": -0.63, "asymmetry": 0.0, "isotope": "49Ti", "quadrupole_coupling_size_MHz": 3.78, "highest_NQR_line_MHz": 0.809}, "Ti2": {"Vzz_1e21_V_per_m2": -0.31, "asymmetry": 0.0, "isotope": "49Ti", "quadrupole_coupling_size_MHz": 1.85, "highest_NQR_line_MHz": 0.396}, "Rh1": {"Vzz_1e21_V_per_m2": 3.17, "asymmetry": 0.0}, "Rh2": {"Vzz_1e21_V_per_m2": 4.31, "asymmetry": 0.0}}}, "structure": {"cell": {"a": 2.939, "c": 13.658}, "sites": [["Ti", "2g", 0, 0, 0.1246], ["Ti", "2g", 0, 0, 0.3741], ["Rh", "1c", 0.5, 0.5, 0], ["Rh", "2h", 0.5, 0.5, 0.2479], ["Ir", "1d", 0.5, 0.5, 0.5]], "relaxed_in": "r²SCAN", "starting_structure": "a calculated one from the Alexandria database"}, "ground_state": {"method": "r²SCAN", "program": "our DFT code", "energy_above_hull_meV_per_atom": 27, "magnetic_order": "none"}, "notes_on_the_results": {"notes": ["By Löwdin's projections, Ir's d orbitals hold 7.98 electrons, and dxy + dx²−y² − (dxz + dyz)/2 − dz² is −0.08, with z along the axis of Vzz. These counts move charge from anions to cations, so they compare only between sites with like neighbours, and to about 0.03 electron. A positive imbalance makes Vzz more positive, but uneven p orbitals, which aren't counted, often outweigh it.", "At Ti1, Ti2, Rh1 and Rh2, a coarser mesh of k-points may change the gradient by up to a quarter, or by 0.04 × 10²¹ V/m² where it is small."]}, "run_times": {"this_property": ["Our DFT code, r²SCAN single point with electric field gradients (8 atoms, 3,200 k-points, 800 eV cutoff): 35 s on 16 vCPUs (AMD EPYC).", "Our DFT code, r²SCAN single point with electric field gradients (8 atoms, 1,536 k-points, 800 eV cutoff): 67 s on 4 vCPUs (AMD EPYC).", "Our DFT code, r²SCAN single point (8 atoms, 864 k-points): 24 s on 4 vCPUs (AMD EPYC).", "Together these used 15 vCPU-minutes."]}}